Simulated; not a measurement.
{"formula": "ScMgCo", "space_group": "Cmcm", "property": "magnetic ground state among collinear orders", "method": {"name": "r²SCAN", "program": "dft", "known_error": "On metals of V to Ni other than oxides and halides in our tests, it told rightly whether a magnet has a net moment or is an antiferromagnet in 82 of 96, made strong magnets' net moments 14% too large on average, and gave moments to 13 of 22 that have no magnetic order. Its competing phases and elements may have used any of our builds. Put on one zero, their energies agreed within 0.13 meV per atom in nine of ten, but about one magnetic run in fifty ended in another state."}, "notes": ["The moments are spins alone, and a site's is that within a sphere whose radius is about 0.4 of its atom's shortest bond.", "The polarisation is averaged over about 0.1 eV.", "Moments that are too large can reverse the polarisation's sign, as they do in iron.", "r²SCAN puts the magnetic metals Cr, Fe and Co too low in energy beside many of their compounds, so one that has been made can seem unstable, most of all where that element is among its competing phases.", "In our tests r²SCAN made most magnetic metals' net moments too large, a few by over half. A weak moment can be several times too large, and even a large one may not be real."], "caution": "Some of these results are doubtful; see the notes after them.", "structure": {"cell": {"a": 3.425, "b": 18, "c": 3.673}, "sites": [["Sc", "4c", 0, 0.0852, 0.25], ["Mg", "4c", 0, 0.3016, 0.25], ["Co", "4c", 0, 0.4593, 0.25]], "relaxed_in": "r²SCAN", "starting_structure": "a calculated one from the Alexandria database"}, "values": {"magnetic_order": "ferromagnetic", "kind_of_order_is_decided_in_this_method": true, "net_moment_μB_per_formula_unit": 0.79, "magnetisation_T": 0.16, "site_moments_μB": {"Sc": -0.22, "Co": 1.31}, "spin_polarisation_at_fermi_level_percent": 5, "list_of_orders": [{"order": "parallel spins", "energy_meV_per_magnetic_atom": 0}, {"order": "spins opposed in none of the Co–Co pairs at 2.35 Å, none at 3.44 Å and all at 7.94 Å", "energy_meV_per_magnetic_atom": 7.3}, {"order": "spins opposed in none of the Co–Co pairs at 2.35 Å, half at 3.44 Å and 1/4 at 7.94 Å", "energy_meV_per_magnetic_atom": 37}, {"order": "spins opposed in none of the Co–Co pairs at 2.35 Å, all at 3.44 Å and half at 7.94 Å", "energy_meV_per_magnetic_atom": 77}, {"order": "spins opposed in all of the Co–Co pairs at 2.35 Å, none at 3.44 Å and all at 7.94 Å", "energy_meV_per_magnetic_atom": 118}]}, "ground_state": {"method": "r²SCAN", "program": "dft", "energy_above_hull_meV_per_atom": 71}, "notes_on_the_results": {"notes": ["By their coarse meshes of k-points, the list's energies can be several meV off.", "This is the lowest state found from ten collinear starts. The list's distances and energies, per Co, are from rougher runs with fewer k-points, on the structure relaxed from parallel spins. With the two compared states relaxed and with the full k-points, the best other state lies 6.1 meV per Co higher. The list leaves out further states, from +85 up."]}}